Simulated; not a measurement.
{"formula": "Rb3SbSe4", "space_group": "Pnma", "property": "orbital make-up of the electronic states", "method": {"name": "r²SCAN+rVV10, with Löwdin's projections of the states", "program": "our DFT code", "known_error": "In our tests on 61 crystals, our DFT code and VASP agreed within 0.05 eV on a centre and 1 point on a share nine times in ten, but another choice of orbitals often changes a share by 10 to 60% of itself, and typically moves a centre by 0.1 eV, or by 0.3 for an early metal's d and 0.7 for a metal's p."}, "notes": ["Our DFT code projects the states on free atoms' orbitals, made orthogonal by Löwdin's method, and our own script averages over energy, so counts and shares are approximate.", "A shell's centre is the mean energy of the middle 80% of its filled states, over all its element's atoms, and its marks are the means around their 10% and 90% points. Its count includes its share of the bonds, so a formally empty shell has one too.", "Energies are from the valence-band top, and states are counted down to −17 eV. A shell may have gaps between its marks, so its centre is a mean and needn't be a level. Weight in a distant band can pull a mark far out, and the centre too.", "The shares of the highest filled and the lowest empty state are means over any states that are degenerate with them. Those within 0.3 eV can differ, since a flatter band nearby can outweigh that state.", "The rest of the states lies in shells that aren't named, such as most elements' outer s, or in no orbital, as between the atoms. Most metals' empty p shells aren't projected on, so their neighbours' counts and shares take in part of that weight.", "These states are calculated without spin–orbit coupling, which would split Rb 4p, Sb 5p and Se 4p.", "The remaining notes are on the crystal's structure and ground state.", "The gap in r²SCAN+rVV10 is typically 20 to 30% too narrow, by our tests."], "values": {"filled_shells": {"Rb 4p": {"electrons_per_atom": 6.0, "centre_eV": -10.27, "lower_mark_eV": -10.6, "upper_mark_eV": -10.1}, "Sb 5s": {"electrons_per_atom": 1.4, "centre_eV": -9.92, "lower_mark_eV": -13.3, "upper_mark_eV": -7.5}, "Sb 5p": {"electrons_per_atom": 2.6, "centre_eV": null, "lower_mark_eV": null, "upper_mark_eV": -3.0}, "Se 4p": {"electrons_per_atom": 4.8, "centre_eV": -1.17, "lower_mark_eV": -3.8, "upper_mark_eV": -0.2}}, "shares_within_0.3_eV_of_the_valence_band_top_percent": {"Se 4p": 97, "the rest": 3}, "shares_within_0.3_eV_of_the_conduction_band_bottom_percent": {"Se 4p": 61, "Sb 5s": 24, "Sb 5p": 1, "the rest": 14}, "shares_of_the_highest_filled_state_percent": {"Se 4p": 98, "Sb 5p": 1, "the rest": 2}, "shares_of_the_lowest_empty_state_percent": {"Se 4p": 53, "Sb 5s": 19, "the rest": 28}}, "structure": {"cell": {"a": 9.85, "b": 11.433, "c": 10.134}, "sites": [["Rb", "4c", 0.1382, 0.25, 0.0884], ["Rb", "8d", 0.0587, 0.5441, 0.3028], ["Sb", "4c", 0.2213, 0.25, 0.5221], ["Se", "4c", -0.0046, 0.25, 0.4099], ["Se", "4c", 0.1847, 0.25, 0.764], ["Se", "8d", 0.1521, 0.5698, 0.9639]], "relaxed_in": "r²SCAN+rVV10", "starting_structure": "a calculated one from the Materials Project"}, "ground_state": {"method": "r²SCAN+rVV10", "program": "our DFT code", "energy_above_hull_meV_per_atom": 0, "magnetic_order": "none"}, "notes_on_the_results": {"notes": ["Part of Sb 5p lies far down, among the s bands, which pull its lower mark down to −11.9 eV, and can pull its centre too, which comes out at −4.82 eV, so neither is given as a value.", "The highest energy at which Rb 4p holds most of the states is −9.93 eV, and the next band begins 2.10 eV above that."]}, "run_times": {"this_property": ["Our DFT code, r²SCAN+rVV10 single point with density of states (32 atoms, 3×3×3 k-mesh, 180-point k-mesh for the density of states): 2.6 min on 16 vCPUs (AMD EPYC)."]}}